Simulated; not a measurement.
{"formula": "RbCd(CO3)F", "space_group": "P-6m2", "property": "electronic permittivity and Born charges", "method": {"name": "HSE06 perturbation theory, with the ions held, on the structure from r²SCAN", "program": "dft", "known_error": "In our tests of HSE06 on 19 crystals without moments, the electronic permittivity was typically 2% from the measured one, and at worst 35% too low."}, "notes": ["The indices and the reflectance, at normal incidence, hold well below the gap and above the vibrations, and the polarisability is by Clausius and Mossotti's relation. A single permittivity is a mean over directions, and the single index and the reflectance follow from the mean electronic permittivity. The principal indices are listed lowest first, and the birefringence is their spread.", "Tensors have x along a and y in the plane of a and b, and a Born tensor is that of the atom at its site's listed position, with a row for each direction of the field.", "The remaining notes are on the crystal's structure and ground state.", "The gap of an oxide of Zn, Cd, In or tetravalent Sn in r²SCAN is often half the real one."], "caution": "Some of these results are doubtful; see the notes after them.", "structure": {"cell": {"a": 5.086, "c": 4.561}, "sites": [["Rb", "1a", 0, 0, 0], ["Cd", "1d", "1/3", "2/3", 0.5], ["C", "1f", "2/3", "1/3", 0.5], ["O", "3k", 0.8122, 0.1878, 0.5], ["F", "1c", "1/3", "2/3", 0]], "relaxed_in": "r²SCAN", "starting_structure": "a calculated one from the Materials Cloud three-dimensional crystals database, as copied in the data set Massive Atomic Diversity"}, "values": {"electronic_permittivity": 2.61, "refractive_index": 1.61, "principal_refractive_indices": [1.525, 1.658, 1.658], "birefringence": 0.132, "reflectance_below_the_gap": 0.055, "electronic_polarisability_Å3_per_formula_unit": 8.51, "electronic_permittivity_tensor": [[2.75, 0, 0], [0, 2.75, 0], [0, 0, 2.33]], "born_charges_e": [{"site": "Rb", "mean": 1.26, "tensor": [[1.17, 0, 0], [0, 1.17, 0], [0, 0, 1.44]]}, {"site": "Cd", "mean": 2.6, "tensor": [[2.7, 0, 0], [0, 2.7, 0], [0, 0, 2.4]]}, {"site": "C", "mean": 2.08, "tensor": [[3.01, 0, 0], [0, 3.01, 0], [0, 0, 0.22]]}, {"site": "O", "mean": -1.56, "tensor": [[-2.15, 0.33, 0], [0.33, -1.77, 0], [0, 0, -0.75]]}, {"site": "F", "mean": -1.27, "tensor": [[-0.99, 0, 0], [0, -0.99, 0], [0, 0, -1.82]]}]}, "ground_state": {"method": "r²SCAN", "program": "dft", "energy_above_hull_meV_per_atom": 43, "magnetic_order": "none"}, "notes_on_the_results": {"notes": ["The structure's stability wasn't tested in HSE06. In r²SCAN a vibration at Γ is imaginary, at 246i cm⁻¹.", "The remaining notes are on the crystal's structure and ground state.", "The crystal lies 43 meV per atom above another structure of this formula, a measured one (COD 4003214) in space group P-6c2."]}, "run_times": {"this_property": ["HSE06 single point (7 atoms, 4×4×4 k-mesh): 9 s on 16 vCPUs (Intel Xeon).", "HSE06 DFPT permittivity and Born charges with their ground state (7 atoms, 4×4×4 k-mesh, further k-points of its own for the field's response): 44 s on 16 vCPUs (Intel Xeon).", "Together these used 14 vCPU-minutes."]}}